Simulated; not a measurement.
{"material": "amorphous Si₃N₄ on monolayer WS₂", "family": "amorphous insulators on monolayer channels", "design": {"channel": "WS2", "host": "Si", "guest": "Si", "share": 0.3, "nitrogen": 1}, "what": "one periodic stack of amorphous Si₃N₄ and monolayer WS₂, with two interfaces", "formula": "W12H8N88S24Si64", "method": "A stack is periodic, with one perfect trigonal prismatic sheet of 12 formula units between the two faces of a film of the insulator. The film was melted and quenched alone by the learned potential PET-MAD, with every mass set to 25 u, and four hydrogens on each face, which extra anions balance (two H₂O in an oxide). Restraints kept it within 21 Å, the anions apart, and each hydrogen on an anion near its face. That potential, with D3's dispersion, laid the sheet on the film and set the stack's height. Then r²SCAN+rVV10 relaxed its atoms for up to about eight steps at Γ, and r²SCAN at one other k-point lined up the sheet and the film's middle by the potentials at their atoms. The insulator's edges are medians over 4 cells of the glass alone, which PET-MAD quenched and r²SCAN relaxed. They are from PBE0 with 1/ε∞ of exact exchange, in one snapshot of PET-MAD's zero-point and 300 K vibrations. The sheet is cut from the 2H crystal, as r²SCAN+rVV10 relaxes that. Its edges are the free sheet's in HSE06, each moved as spin–orbit coupling moves r²SCAN's. The code is our DFT code, but for the crystal, the spin–orbit shifts and the glass's ε∞, which are VASP's.", "check_against_measurements": {"summary": "This method failed its check, against 20 barriers for holes by photoemission on MoS₂ and WS₂ of one or more layers. A change of insulator was 1.31 eV off (root mean square), where 0.5 was allowed and predicting no change gives 1.28. The values were 1.0 eV off, and the worst, one each of TiO₂ and ZnO, 2.5 eV. Three changes of channel on silica were 0.95 eV off, against 0.57. Six conduction edges by internal photoemission were from 0.4 eV too low to 1.4 eV too high. These figures are from before hydrogen was tethered to the anions in the melt. The channel's gap, which the barrier for electrons subtracts, is unchecked, as are the density, the permittivity and the bonds.", "properties": {}}, "caveats": ["The barriers rest on the dipoles of the film's faces, which the potential and the assumed amount of hydrogen set, and the standard errors leave that out. The potential feels no long-range field, and nothing keeps a film unpolarised. So a stack's barriers are for the film's middle, between faces whose own can differ by 2 eV. An insulator that is grown on a sheet may meet it quite differently, and its screening of the sheet's gap isn't included.", "A stack has a gap if r²SCAN gives it over 0.3 eV at its one k-point. The others are averaged in, and the mean is unsound if they are the majority.", "By our own rule, a cell is partly crystallised if its cations' strongest Bragg peak is over half a perfect crystal's. Glassy ones have 0.15 to 0.4 of it, and some lie between.", "The hybrid's gaps of these glasses can miss those of real films by about 2 eV either way. Silica's is 9.9 eV against a measured 8.9 (Afanas'ev and Stesmans, 2000).", "The quick quench leaves defects in some films, such as molecules of water, or silicon with under four anions."], "this_stack": {"electron_barrier_ev": 1.899, "hole_barrier_ev": 0.666, "r2scan_gap_at_one_k_point_ev": 0.017}, "mean_of_all_stacks": {"electron_barrier_ev": 1.307, "hole_barrier_ev": 1.258, "percent_with_a_gap": 62.5}, "partly_crystallised": false, "strongest_bragg_peak_of_the_cations": 0.188, "closest_pair_across_without_hydrogen": {"atoms": "S–Si", "angstrom": 2.53}, "hydrogens_on_no_anion": 0, "oxygens_with_two_or_more_hydrogens": 0, "silicons_with_under_four_anions": 4, "quench_ps": 14.1, "structure_from_learned_potential": {"lattice_angstrom": [[10.97, 0.0, 0.0], [-5.485, 9.5, 0.0], [0.0, 0.0, 26.664]], "sites_fractional": [["W", 0.1526, 0.6202, 0.0571], ["S", 0.8198, 0.286, 0.9976], ["S", 0.8201, 0.2883, 0.1151], ["W", 0.3201, 0.9539, 0.0569], ["S", 0.9869, 0.6201, 0.9974], ["S", 0.9837, 0.6187, 0.114], ["W", 0.1536, 0.1209, 0.0564], ["S", 0.8185, 0.7865, 0.9981], ["S", 0.8214, 0.788, 0.1156], ["W", 0.3182, 0.4528, 0.0578], ["S", 0.9863, 0.1203, 0.9979], ["S", 0.9879, 0.1212, 0.1148], ["W", 0.4869, 0.7872, 0.0574], ["S", 0.1532, 0.4536, 0.9985], ["S", 0.1509, 0.4535, 0.1158], ["W", 0.4865, 0.2874, 0.0571], ["S", 0.1537, 0.9539, 0.9977], ["S", 0.1522, 0.9528, 0.114], ["W", 0.6539, 0.6206, 0.0576], ["S", 0.3205, 0.2886, 0.9983], ["S", 0.3191, 0.286, 0.1158], ["W", 0.8202, 0.9535, 0.0568], ["S", 0.4845, 0.6178, 0.0003], ["S", 0.4866, 0.6207, 0.1164], ["W", 0.6532, 0.1211, 0.0569], ["S", 0.3204, 0.7868, 0.9983], ["S", 0.321, 0.7879, 0.1154], ["W", 0.8186, 0.4526, 0.0557], ["S", 0.4865, 0.1208, 0.9984], ["S", 0.4862, 0.1207, 0.1158], ["W", 0.9858, 0.7862, 0.0562], ["S", 0.6519, 0.4544, 0.998], ["S", 0.6542, 0.4537, 0.1155], ["W", 0.9861, 0.2869, 0.0567], ["S", 0.653, 0.9537, 0.9986], ["S", 0.6542, 0.955, 0.1155], ["Si", 0.6914, 0.5228, 0.4567], ["Si", 0.6812, 0.112, 0.345], ["Si", 0.7274, 0.4249, 0.697], ["Si", 0.4497, 0.7157, 0.4696], ["N", 0.1008, 0.5865, 0.7506], ["N", 0.3145, 0.9062, 0.2566], ["Si", 0.906, 0.9693, 0.8005], ["N", 0.4114, 0.0241, 0.6672], ["N", 0.0307, 0.5058, 0.2866], ["N", 0.2242, 0.9335, 0.4568], ["Si", 0.8408, 0.9583, 0.2885], ["N", 0.7724, 0.8358, 0.5645], ["N", 0.225, 0.1455, 0.5071], ["Si", 0.6472, 0.6613, 0.5469], ["Si", 0.318, 0.306, 0.473], ["Si", 0.8577, 0.9696, 0.6075], ["N", 0.9501, 0.2697, 0.7172], ["Si", 0.22, 0.1378, 0.769], ["Si", 0.1748, 0.407, 0.5474], ["Si", 0.2272, 0.8931, 0.789], ["Si", 0.9901, 0.222, 0.7788], ["Si", 0.0327, 0.488, 0.5921], ["Si", 0.4003, 0.5945, 0.3588], ["Si", 0.0693, 0.9331, 0.325], ["Si", 0.6945, 0.2921, 0.399], ["N", 0.5043, 0.407, 0.4584], ["Si", 0.21, 0.4291, 0.429], ["N", 0.5344, 0.6705, 0.5089], ["N", 0.0587, 0.8466, 0.5415], ["N", 0.2485, 0.0059, 0.3388], ["N", 0.3654, 0.5035, 0.6685], ["N", 0.8719, 0.8719, 0.7466], ["Si", 0.1386, 0.8746, 0.5985], ["Si", 0.0167, 0.8921, 0.7064], ["N", 0.5555, 0.3119, 0.375], ["Si", 0.4962, 0.4311, 0.8172], ["Si", 0.1954, 0.9078, 0.3932], ["N", 0.9927, 0.5945, 0.3666], ["N", 0.6097, 0.7198, 0.6943], ["N", 0.0206, 0.8705, 0.3839], ["Si", 0.3997, 0.0457, 0.3023], ["N", 0.8957, 0.9226, 0.6602], ["N", 0.3407, 0.331, 0.7689], ["N", 0.2378, 0.5099, 0.3282], ["Si", 0.9607, 0.5228, 0.4261], ["Si", 0.5442, 0.1305, 0.7075], ["N", 0.3859, 0.2806, 0.654], ["N", 0.2078, 0.5548, 0.5781], ["Si", 0.2799, 0.6903, 0.7552], ["N", 0.0605, 0.4365, 0.4098], ["Si", 0.0675, 0.1242, 0.2483], ["N", 0.3579, 0.5906, 0.7698], ["N", 0.3564, 0.5925, 0.4211], ["N", 0.2749, 0.3104, 0.4095], ["N", 0.7505, 0.5227, 0.3063], ["N", 0.4984, 0.2073, 0.2767], ["N", 0.0685, 0.8144, 0.7598], ["Si", 0.4344, 0.3437, 0.7129], ["Si", 0.9532, 0.6273, 0.6382], ["Si", 0.1394, 0.8749, 0.2371], ["Si", 0.4538, 0.3805, 0.3937], ["N", 0.8432, 0.4605, 0.7458], ["Si", 0.6262, 0.3303, 0.3126], ["N", 0.7486, 0.7858, 0.3177], ["N", 0.5638, 0.552, 0.6013], ["N", 0.9865, 0.0786, 0.5613], ["N", 0.7892, 0.5684, 0.6563], ["N", 0.815, 0.3188, 0.8504], ["N", 0.9509, 0.9182, 0.4716], ["N", 0.2611, 0.7883, 0.3983], ["Si", 0.3007, 0.1031, 0.6611], ["Si", 0.6652, 0.7518, 0.8382], ["N", 0.6132, 0.8342, 0.7917], ["N", 0.314, 0.8134, 0.7988], ["N", 0.3609, 0.755, 0.6971], ["N", 0.4922, 0.7689, 0.3473], ["Si", 0.6435, 0.5881, 0.6608], ["N", 0.166, 0.0475, 0.2272], ["N", 0.9927, 0.494, 0.6549], ["N", 0.5279, 0.8822, 0.4397], ["N", 0.565, 0.7011, 0.8914], ["N", 0.7141, 0.1462, 0.411], ["Si", 0.9444, 0.6696, 0.5236], ["N", 0.0181, 0.7861, 0.2849], ["Si", 0.1207, 0.9685, 0.4922], ["N", 0.6985, 0.2517, 0.6784], ["Si", 0.6934, 0.6178, 0.3425], ["N", 0.6049, 0.6026, 0.7999], ["N", 0.2466, 0.3257, 0.5819], ["N", 0.7357, 0.0103, 0.3172], ["Si", 0.6727, 0.0052, 0.7727], ["Si", 0.1744, 0.1531, 0.5673], ["N", 0.749, 0.6523, 0.4078], ["Si", 0.8647, 0.9511, 0.5166], ["N", 0.584, 0.3371, 0.8224], ["Si", 0.981, 0.634, 0.7759], ["N", 0.1237, 0.7538, 0.1945], ["N", 0.9914, 0.341, 0.556], ["Si", 0.9402, 0.6026, 0.3058], ["Si", 0.8703, 0.8357, 0.4162], ["Si", 0.2666, 0.4319, 0.8012], ["N", 0.3237, 0.7428, 0.5025], ["N", 0.8887, 0.5972, 0.8291], ["N", 0.2085, 0.0511, 0.6064], ["N", 0.1385, 0.3107, 0.2413], ["N", 0.8924, 0.0185, 0.2288], ["Si", 0.6699, 0.8583, 0.3531], ["N", 0.9646, 0.5919, 0.5759], ["Si", 0.2172, 0.7718, 0.4633], ["N", 0.8117, 0.1051, 0.6156], ["N", 0.7825, 0.4275, 0.4408], ["Si", 0.2635, 0.7606, 0.2207], ["N", 0.497, 0.0127, 0.3464], ["N", 0.2794, 0.6137, 0.2272], ["Si", 0.7033, 0.0099, 0.4448], ["N", 0.1789, 0.0575, 0.7099], ["N", 0.3027, 0.0666, 0.8064], ["Si", 0.3928, 0.5651, 0.899], ["N", 0.507, 0.5206, 0.3509], ["N", 0.5744, 0.0872, 0.7702], ["N", 0.3711, 0.4389, 0.8547], ["Si", 0.9878, 0.4436, 0.7168], ["Si", 0.1661, 0.4744, 0.2672], ["N", 0.2201, 0.388, 0.4899], ["Si", 0.3757, 0.8617, 0.6469], ["N", 0.7659, 0.9137, 0.4089], ["N", 0.7944, 0.0596, 0.5028], ["N", 0.4676, 0.2152, 0.7336], ["Si", 0.7759, 0.4274, 0.8188], ["Si", 0.3229, 0.7282, 0.5666], ["Si", 0.4368, 0.8658, 0.3835], ["Si", 0.5355, 0.6762, 0.76], ["Si", 0.8803, 0.168, 0.5557], ["N", 0.7471, 0.2863, 0.3355], ["N", 0.2615, 0.8247, 0.5976], ["N", 0.6001, 0.4717, 0.7101], ["N", 0.461, 0.7859, 0.6111], ["Si", 0.7683, 0.8868, 0.7029], ["N", 0.0982, 0.3713, 0.807], ["Si", 0.0881, 0.5139, 0.3499], ["N", 0.0502, 0.7998, 0.6546], ["N", 0.0684, 0.1141, 0.7922], ["N", 0.8411, 0.8543, 0.8502], ["N", 0.0357, 0.6465, 0.473], ["N", 0.8331, 0.0825, 0.8017], ["Si", 0.437, 0.6769, 0.6621], ["Si", 0.3864, 0.4172, 0.6212], ["N", 0.0151, 0.0467, 0.3072], ["Si", 0.8025, 0.1672, 0.6763], ["Si", 0.4858, 0.1698, 0.7931], ["N", 0.7641, 0.6127, 0.5127], ["N", 0.7086, 0.0065, 0.708], ["H", 0.3702, 0.6185, 0.2165], ["H", 0.1593, 0.3307, 0.2038], ["H", 0.2697, 0.1141, 0.2192], ["H", 0.8377, 0.0304, 0.2008], ["H", 0.7586, 0.2131, 0.8514], ["H", 0.8835, 0.7896, 0.854], ["H", 0.9195, 0.3523, 0.8534], ["H", 0.598, 0.7764, 0.9184]]}, "structure_after_r2scan": {"lattice_angstrom": [[10.97, 0.0, 0.0], [-5.485, 9.5, 0.0], [0.0, 0.0, 26.664]], "sites_fractional": [["W", 0.1484, 0.5787, 0.0474], ["S", 0.8146, 0.2446, 0.9889], ["S", 0.8153, 0.2456, 0.1068], ["W", 0.3148, 0.912, 0.0475], ["S", 0.9819, 0.5783, 0.9882], ["S", 0.9818, 0.5784, 0.1064], ["W", 0.1485, 0.0783, 0.0469], ["S", 0.8152, 0.7448, 0.9889], ["S", 0.8164, 0.7448, 0.107], ["W", 0.3128, 0.4098, 0.048], ["S", 0.9808, 0.0779, 0.9886], ["S", 0.9832, 0.0788, 0.1063], ["W", 0.4808, 0.7441, 0.0473], ["S", 0.1477, 0.4113, 0.9886], ["S", 0.1473, 0.4117, 0.1067], ["W", 0.4818, 0.2456, 0.0478], ["S", 0.1484, 0.9113, 0.988], ["S", 0.1484, 0.9125, 0.1056], ["W", 0.6496, 0.578, 0.0483], ["S", 0.3153, 0.2449, 0.9884], ["S", 0.314, 0.2436, 0.1066], ["W", 0.8158, 0.9113, 0.048], ["S", 0.478, 0.5728, 0.9902], ["S", 0.4809, 0.5776, 0.1068], ["W", 0.6481, 0.0794, 0.0482], ["S", 0.3149, 0.7449, 0.9883], ["S", 0.3159, 0.7457, 0.1062], ["W", 0.8158, 0.412, 0.0474], ["S", 0.4821, 0.0794, 0.9889], ["S", 0.4807, 0.0786, 0.1068], ["W", 0.9824, 0.7448, 0.0475], ["S", 0.6489, 0.4119, 0.9887], ["S", 0.6494, 0.4116, 0.1068], ["W", 0.9811, 0.2447, 0.0478], ["S", 0.6501, 0.9144, 0.9901], ["S", 0.6479, 0.9111, 0.1066], ["Si", 0.6946, 0.5332, 0.458], ["Si", 0.683, 0.1205, 0.3461], ["Si", 0.7283, 0.4357, 0.6999], ["Si", 0.4496, 0.7246, 0.471], ["N", 0.1017, 0.5921, 0.7554], ["N", 0.3178, 0.9161, 0.2579], ["Si", 0.908, 0.9826, 0.8034], ["N", 0.411, 0.0334, 0.6699], ["N", 0.0342, 0.5156, 0.2873], ["N", 0.2247, 0.9429, 0.4579], ["Si", 0.8425, 0.9671, 0.2891], ["N", 0.7718, 0.8439, 0.5656], ["N", 0.2271, 0.1545, 0.5094], ["Si", 0.6501, 0.6689, 0.5486], ["Si", 0.3183, 0.3138, 0.4751], ["Si", 0.8551, 0.9769, 0.6095], ["N", 0.9513, 0.281, 0.7198], ["Si", 0.2218, 0.1484, 0.7714], ["Si", 0.1754, 0.4162, 0.5494], ["Si", 0.226, 0.902, 0.7922], ["Si", 0.9906, 0.2338, 0.7808], ["Si", 0.0343, 0.4982, 0.5945], ["Si", 0.4015, 0.6033, 0.3602], ["Si", 0.0698, 0.9391, 0.3254], ["Si", 0.6977, 0.3008, 0.4006], ["N", 0.5068, 0.4165, 0.4599], ["Si", 0.2102, 0.437, 0.4307], ["N", 0.538, 0.6781, 0.509], ["N", 0.0604, 0.856, 0.5432], ["N", 0.2488, 0.0118, 0.34], ["N", 0.3686, 0.5115, 0.6717], ["N", 0.8769, 0.888, 0.7489], ["Si", 0.1401, 0.8845, 0.6005], ["Si", 0.0174, 0.9026, 0.7084], ["N", 0.5575, 0.3214, 0.3766], ["Si", 0.4978, 0.4414, 0.8202], ["Si", 0.1945, 0.9156, 0.3946], ["N", 0.9926, 0.6016, 0.3673], ["N", 0.6098, 0.7294, 0.6974], ["N", 0.0213, 0.8806, 0.3847], ["Si", 0.3984, 0.0507, 0.3044], ["N", 0.892, 0.9269, 0.6619], ["N", 0.3423, 0.3423, 0.7723], ["N", 0.2384, 0.5166, 0.3301], ["Si", 0.9631, 0.5328, 0.4275], ["Si", 0.5436, 0.1413, 0.71], ["N", 0.3877, 0.2901, 0.6562], ["N", 0.2091, 0.5648, 0.5798], ["Si", 0.2811, 0.7004, 0.7585], ["N", 0.0619, 0.4462, 0.4114], ["Si", 0.0691, 0.1304, 0.248], ["N", 0.3595, 0.6007, 0.7727], ["N", 0.3568, 0.6016, 0.4228], ["N", 0.277, 0.3201, 0.4116], ["N", 0.7512, 0.5318, 0.3071], ["N", 0.4937, 0.2182, 0.2808], ["N", 0.0675, 0.8206, 0.7624], ["Si", 0.4342, 0.356, 0.7149], ["Si", 0.9541, 0.6378, 0.6407], ["Si", 0.1405, 0.8815, 0.2357], ["Si", 0.4552, 0.3903, 0.3951], ["N", 0.8455, 0.4729, 0.7485], ["Si", 0.6301, 0.3433, 0.3143], ["N", 0.7506, 0.7951, 0.3185], ["N", 0.565, 0.562, 0.6034], ["N", 0.986, 0.0872, 0.5634], ["N", 0.7908, 0.5796, 0.6591], ["N", 0.8122, 0.3261, 0.855], ["N", 0.9529, 0.9283, 0.4729], ["N", 0.2623, 0.7976, 0.3998], ["Si", 0.3012, 0.1129, 0.6635], ["Si", 0.6657, 0.7648, 0.8402], ["N", 0.6164, 0.8456, 0.793], ["N", 0.313, 0.8226, 0.8022], ["N", 0.3595, 0.7635, 0.7001], ["N", 0.4936, 0.7776, 0.3486], ["Si", 0.6442, 0.5984, 0.6634], ["N", 0.1648, 0.0521, 0.2246], ["N", 0.9957, 0.5063, 0.6575], ["N", 0.5294, 0.8919, 0.4413], ["N", 0.561, 0.7171, 0.8921], ["N", 0.7159, 0.155, 0.412], ["Si", 0.9468, 0.679, 0.5254], ["N", 0.0203, 0.7937, 0.2845], ["Si", 0.122, 0.9778, 0.494], ["N", 0.6991, 0.2628, 0.6815], ["Si", 0.6949, 0.6274, 0.3439], ["N", 0.6058, 0.6134, 0.8032], ["N", 0.2472, 0.3352, 0.5841], ["N", 0.7381, 0.0192, 0.3185], ["Si", 0.6739, 0.0173, 0.7749], ["Si", 0.1751, 0.1623, 0.5697], ["N", 0.7516, 0.6617, 0.4088], ["Si", 0.866, 0.9602, 0.518], ["N", 0.5837, 0.3465, 0.8258], ["Si", 0.9807, 0.641, 0.7797], ["N", 0.1295, 0.7576, 0.1943], ["N", 0.9921, 0.3508, 0.5581], ["Si", 0.9424, 0.6115, 0.3062], ["Si", 0.8719, 0.8452, 0.4177], ["Si", 0.2695, 0.4428, 0.8041], ["N", 0.3262, 0.7534, 0.5046], ["N", 0.89, 0.6052, 0.8334], ["N", 0.2086, 0.0607, 0.6088], ["N", 0.1419, 0.3177, 0.2424], ["N", 0.8923, 0.0277, 0.2293], ["Si", 0.6715, 0.8667, 0.3542], ["N", 0.9656, 0.6015, 0.5782], ["Si", 0.2188, 0.7817, 0.4651], ["N", 0.812, 0.1148, 0.6178], ["N", 0.7844, 0.4369, 0.4421], ["Si", 0.2639, 0.7642, 0.225], ["N", 0.4992, 0.0213, 0.3475], ["N", 0.286, 0.6214, 0.2296], ["Si", 0.7057, 0.0195, 0.4463], ["N", 0.1789, 0.0673, 0.7124], ["N", 0.302, 0.0757, 0.8094], ["Si", 0.3955, 0.5747, 0.9017], ["N", 0.5085, 0.5299, 0.3526], ["N", 0.5745, 0.0985, 0.7727], ["N", 0.3716, 0.4474, 0.8583], ["Si", 0.989, 0.4544, 0.7192], ["Si", 0.1684, 0.4807, 0.2685], ["N", 0.2201, 0.3961, 0.4917], ["Si", 0.3752, 0.8709, 0.6497], ["N", 0.7668, 0.9227, 0.4103], ["N", 0.7963, 0.0695, 0.5042], ["N", 0.4658, 0.2255, 0.7365], ["Si", 0.7754, 0.436, 0.8232], ["Si", 0.3244, 0.7387, 0.5691], ["Si", 0.4378, 0.8743, 0.3848], ["Si", 0.5371, 0.686, 0.7623], ["Si", 0.8813, 0.1773, 0.5579], ["N", 0.7473, 0.2946, 0.3366], ["N", 0.2637, 0.8356, 0.5997], ["N", 0.6009, 0.4826, 0.7127], ["N", 0.4606, 0.794, 0.6142], ["Si", 0.7682, 0.8969, 0.7055], ["N", 0.1003, 0.3807, 0.8112], ["Si", 0.0884, 0.5211, 0.3511], ["N", 0.0523, 0.8107, 0.6571], ["N", 0.0708, 0.1279, 0.7945], ["N", 0.8411, 0.8685, 0.8536], ["N", 0.0378, 0.6565, 0.4746], ["N", 0.8345, 0.0951, 0.804], ["Si", 0.4371, 0.6856, 0.6654], ["Si", 0.3876, 0.426, 0.6234], ["N", 0.0179, 0.0539, 0.3067], ["Si", 0.8031, 0.178, 0.6787], ["Si", 0.4848, 0.1795, 0.7958], ["N", 0.7666, 0.6217, 0.5143], ["N", 0.7104, 0.018, 0.7105], ["H", 0.3846, 0.6354, 0.2272], ["H", 0.1646, 0.3405, 0.2051], ["H", 0.2691, 0.1194, 0.2178], ["H", 0.8373, 0.0381, 0.2011], ["H", 0.754, 0.2205, 0.8562], ["H", 0.8847, 0.8056, 0.8593], ["H", 0.9158, 0.358, 0.8592], ["H", 0.5911, 0.7963, 0.9175]]}, "definitions": "The barrier for holes is the channel's valence edge less the insulator's, and that for electrons is the insulator's conduction edge less the channel's. By our own rule, the glass's valence edge passes over one filled level for every 20 anions, which in oxides usually puts it 0.2 to 0.7 eV under the highest, and with nitrogen can put it further. Its conduction edge passes over up to as many empty levels that are spread over fewer than ten atoms.", "run_times": ["r²SCAN and HSE06 on the channel in our DFT code, 2 runs (3 to 12 atoms): 22 to 28 s each on 16 vCPUs (AMD EPYC, Intel Xeon).", "melt, quench and vibrations of the glass with PET-MAD, 6 runs (133 atoms): 1,193 to 2,616 s each on 4 vCPUs (AMD EPYC, Intel Xeon).", "r²SCAN relaxation of the glass in our DFT code, 4 runs (133 atoms): 79 to 290 s each on 16 vCPUs (AMD EPYC, Intel Xeon).", "levels of the glass in our DFT code, once with HSE06 and twice with dielectric-dependent PBE0, 4 runs (133 atoms): 159 to 554 s each on 16 vCPUs (AMD EPYC).", "r²SCAN relaxation of the glass in our DFT code, with no result, 2 runs: 426 to 489 s each on 16 vCPUs (AMD EPYC, Intel Xeon).", "melt and quench of the film with PET-MAD, 16 runs (160 atoms): 2,621 to 3,256 s each on 4 vCPUs (AMD EPYC).", "relaxation of the sheet on the film with PET-MAD and D3, 16 runs (196 atoms): 550 to 832 s each on 4 vCPUs (AMD EPYC).", "r²SCAN+rVV10 relaxation of the stack in our DFT code, 16 runs (196 atoms): 64 to 168 s each on 16 vCPUs (AMD EPYC, Intel Xeon)."]}